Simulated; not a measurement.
{"formula": "Gd3O4Cl", "space_group": "Cmcm", "property": "magnetic ground state among collinear orders", "method": {"name": "r²SCAN", "program": "dft", "known_error": "On compounds whose moments are Gd's in our tests, it told rightly whether a magnet has a net moment or is an antiferromagnet in 74 of 88, and gave a net moment to 14 of the 68 antiferromagnets. Its competing phases and elements may have used any of our builds. Put on one zero, their energies agreed within 0.13 meV per atom in nine of ten, but about one magnetic run in fifty ended in another state."}, "notes": ["The moments are spins alone, and a site's is that within a sphere whose radius is about 0.4 of its atom's shortest bond.", "A label such as Gd1 counts that element's sites, in the structure's order.", "The gap in r²SCAN is typically 20 to 30% too narrow, by our tests."], "caution": "Some of these results are doubtful; see the notes after them.", "values": {"magnetic_order": "antiferromagnetic", "kind_of_order_is_decided_in_this_method": true, "net_moment_μB_per_formula_unit": 0.0, "site_moments_μB": {"Gd1": [6.81, -6.81], "Gd2": [6.84, -6.84]}, "list_of_orders": [{"order": "the ground state's order (spins opposed in none of the Gd2–Gd2 pairs at 3.52 Å, all of the Gd1–Gd2 pairs at 3.57 Å, all at 3.98 Å, none of the Gd2–Gd2 pairs at 6.26 Å, all at 6.30 Å and all of the Gd1–Gd1 pairs at 6.60 Å)", "energy_meV_per_magnetic_atom": -5.1}, {"order": "spins opposed in none of the Gd2–Gd2 pairs at 3.52 Å, all of the Gd1–Gd2 pairs at 3.57 Å, none at 3.98 Å, all of the Gd2–Gd2 pairs at 6.26 Å, none at 6.30 Å and none of the Gd1–Gd1 pairs at 6.60 Å", "energy_meV_per_magnetic_atom": -5.0}, {"order": "spins opposed in all of the Gd2–Gd2 pairs at 3.52 Å, half of the Gd1–Gd2 pairs at 3.57 Å, half at 3.98 Å, none of the Gd2–Gd2 pairs at 6.26 Å, all at 6.30 Å and all of the Gd1–Gd1 pairs at 6.60 Å", "energy_meV_per_magnetic_atom": -4.3}, {"order": "parallel spins", "energy_meV_per_magnetic_atom": 0}]}, "structure": {"cell": {"a": 4.065, "b": 11.839, "c": 11.799}, "sites": [["Gd", "4c", 0, 0.3746, 0.25], ["Gd", "8f", 0, 0.3235, 0.6006], ["O", "4c", 0, 0.5591, 0.25], ["O", "4c", 0, 0.7977, 0.25], ["O", "8f", 0, 0.2658, 0.0889], ["Cl", "4a", 0, 0, 0]], "relaxed_in": "r²SCAN", "starting_structure": "a calculated one, made by putting other elements into a structure from the Materials Project or the Crystallography Open Database and relaxing it with the learned potential PET-OMat"}, "ground_state": {"method": "r²SCAN", "program": "dft", "energy_above_hull_meV_per_atom": 8}, "notes_on_the_results": {"notes": ["By their coarse meshes of k-points, the list's energies can be several meV off.", "Spins are parallel out to 3.52 Å, and opposed in all of the Gd1–Gd2 pairs at 3.57 Å and in all of the Gd2–Gd2 pairs at 3.58 Å. The spins form alternating (001) layers, 1.8 to 2.4 Å apart. The pairs that Cl bridges at over 140° are Gd–Cl–Gd at 6.30 Å (180°), all opposed.", "This is the lowest state found from 22 collinear starts. The list's distances and energies, per Gd, are from rougher runs with fewer k-points, on the structure relaxed from parallel spins. With the full k-points, and relaxed only where that promised a gain, this state lies 5.1 meV per Gd below parallel spins. Relaxing this order promised next to no gain, so its structure is the one to which the parallel start relaxed. The list leaves out further states, from −4.3 up."]}}